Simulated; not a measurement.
{"formula": "Na2Se2O7", "space_group": "P-1", "property": "spin–orbit splittings at the band edges", "method": {"name": "r²SCAN with spin–orbit coupling", "program": "dft", "known_error": "In our tests on 11 semiconductors with no atom heavier than tellurium, r²SCAN's split-off energies were typically 5% under the measured ones (in Carrier and Wei, arXiv:cond-mat/0403409), while its gaps are usually too narrow, and its spin splittings have had only one test against measurement (Sakano et al., arXiv:1205.3005)."}, "notes": ["The bands, and so the gap, were made self-consistent with spin–orbit coupling, with no atom moved.", "The crystal has an inversion, which with time reversal keeps every level twofold, so no band's spins are split.", "Coordinates of k are in the reciprocal axes of the conventional cell.", "The remaining notes are on the crystal's structure and ground state.", "The gap in r²SCAN is typically 20 to 30% too narrow, by our tests."], "caution": "The crystal's structure or ground state is in some doubt; see the notes after the results.", "structure": {"cell": {"a": 6.974, "b": 6.96, "c": 7.053, "alpha": 82.28, "beta": 65.88, "gamma": 81.57}, "sites": [["Na", "2i", 0.2305, 0.3517, 0.3974], ["Na", "2i", 0.2449, 0.9293, 0.7653], ["Se", "2i", 0.2516, 0.8615, 0.2802], ["Se", "2i", 0.3058, 0.4033, 0.8627], ["O", "2i", 0.1468, 0.4239, 0.1019], ["O", "2i", 0.1329, 0.6904, 0.4489], ["O", "2i", 0.132, 0.9701, 0.1352], ["O", "2i", 0.2452, 0.2727, 0.7267], ["O", "2i", 0.3337, 0.0085, 0.3861], ["O", "2i", 0.4056, 0.6016, 0.7363], ["O", "2i", 0.4785, 0.7477, 0.0873]], "relaxed_in": "r²SCAN", "starting_structure": "a calculated one from the Materials Project"}, "values": {"r²SCAN_gap_without_the_coupling_eV": 3.85, "r²SCAN_gap_with_the_coupling_eV": 3.85, "valence_top_at": "zone-boundary point k = (0, 0.5, 0.5)", "conduction_bottom_at": "Γ", "valence_spin_splitting_meV": 0, "valence_spin_splitting_coefficient_α_eV_Å": 0, "conduction_spin_splitting_meV": 0, "conduction_spin_splitting_coefficient_α_eV_Å": 0}, "ground_state": {"method": "r²SCAN", "program": "dft", "energy_above_hull_meV_per_atom": 0, "magnetic_order": "none"}, "notes_on_the_results": {"notes": ["Without the coupling, neither edge is a threefold level that lies clear of the other bands, so no split-off energy is given.", "The remaining notes are on the crystal's structure and ground state.", "Learned potentials relaxed some other structures of this formula and put them higher, and DFT didn't calculate them, so one may still be lower."]}, "run_times": {"this_property": ["r²SCAN+SOC single point with band energies (22 atoms, 36 k-points, with a search for the band edges over many further k-points): 22 s on 16 vCPUs (AMD EPYC)."]}}